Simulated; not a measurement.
{"material": "amorphous B₀.₆Si₀.₄O₁.₂₄N₀.₃₁ on 4H-SiC", "family": "amorphous insulators on GaN and silicon carbide", "design": {"channel": "4H-SiC", "host": "B", "guest": "Si", "share": 0.4, "nitrogen": 0.2}, "what": "one periodic stack of amorphous B₀.₆Si₀.₄O₁.₂₄N₀.₃₁ and 4H-SiC(0001), with two interfaces", "formula": "B29C120H24N17O68Si139", "method": "Quenched from the melt with the learned potential PET-MAD, and partly relaxed in r²SCAN with the channel's inner planes held. The barriers use this stack's line-up, HSE06 edges for the channel, and dielectric-dependent PBE0 edges for the vibrating glass. The channel is two mirrored halves, whose backs are capped with hydrogen and face each other across a gap.", "check_against_measurements": {"summary": "Barriers for holes were compared with 18 photoemission values from three groups, mostly of simple oxides on GaN. A change of insulator within one group's values was 0.63 eV off, against 1.03 eV for predicting no change, but among the metal oxides alone it was hardly better than predicting no change. Barriers for electrons failed the same check (1.6 eV off, no better than no change), and oxynitrides, the interface's own dipole and the other properties are unchecked.", "properties": {"barrier for holes": {"bar": "missed, with an error in a change of 0.63 eV, where 0.5 was allowed and predicting no change gives 1.03", "least_change_taken_as_resolved": "0.65 eV"}}, "failed": {"barrier for electrons": "an error in a change of 1.63 eV, against a bar of 0.50 and 1.60 for predicting no change"}}, "known_limit": "Against 12 measured cases on GaN and SiC, ten of this method's conduction edges were within about 0.8 eV, as often high as low. MgO's was about 3 eV too low, and that of an oxide of Al and Ti 1.5 eV too high. So a change in the barrier for electrons between insulators was no better than predicting none.", "caveats": ["By our own rule, a cell is partly crystallised if its cations' strongest Bragg peak is over half a perfect crystal's. Glassy ones have 0.15 to 0.4 of it, and some lie between.", "The hybrid's gaps of these glasses can miss those of real films by about 2 eV either way. Silica's is 9.9 eV against a measured 8.9 (Afanas'ev and Stesmans, 2000), and MgO's barriers on GaN are 2.3 eV for holes and 0.1 for electrons, against a measured 1.2 and 2.8 (Supardan and colleagues, 2019)."], "quench_ps": 13.8, "partly_crystallised": false, "strongest_bragg_peak_of_the_cations": 0.219, "barriers_ev": {"electrons": 2.819, "holes": 2.302}, "r2scan_gap_at_one_k_point_ev": 2.799, "largest_force_left_ev_angstrom": 0.098, "structure_from_learned_potential": {"lattice_angstrom": [[9.228, 5.328, 0.0], [-9.228, 5.328, 0.0], [0.0, 0.0, 48.053]], "sites_fractional": [["Si", 0.0042, 0.5046, 0.5704], ["Si", 0.1718, 0.8435, 0.5704], ["Si", 0.0028, 0.0069, 0.5709], ["Si", 0.1716, 0.3414, 0.5703], ["Si", 0.3353, 0.6717, 0.5687], ["Si", 0.3415, 0.1746, 0.5697], ["Si", 0.5017, 0.4996, 0.5693], ["Si", 0.6675, 0.8351, 0.5705], ["Si", 0.5014, 0.0041, 0.5696], ["Si", 0.6692, 0.3385, 0.5674], ["Si", 0.8305, 0.6719, 0.5714], ["Si", 0.8382, 0.1804, 0.5711], ["C", 0.1677, 0.6732, 0.5574], ["C", 0.3362, 0.0057, 0.5561], ["C", 0.171, 0.1727, 0.5584], ["C", 0.3375, 0.5047, 0.5567], ["C", 0.503, 0.8379, 0.5575], ["C", 0.5027, 0.3372, 0.555], ["C", 0.6665, 0.6691, 0.5568], ["C", 0.8348, 0.0074, 0.5589], ["C", 0.6691, 0.17, 0.557], ["C", 0.8381, 0.5074, 0.5578], ["C", 0.0005, 0.8375, 0.5585], ["C", 0.0043, 0.3387, 0.5566], ["Si", 0.1663, 0.6677, 0.5179], ["Si", 0.3337, 0.0009, 0.5175], ["Si", 0.1673, 0.1677, 0.5183], ["Si", 0.334, 0.5005, 0.5176], ["Si", 0.5006, 0.834, 0.5179], ["Si", 0.4999, 0.3336, 0.5168], ["Si", 0.6664, 0.6668, 0.5178], ["Si", 0.8336, 0.0017, 0.5186], ["Si", 0.667, 0.1668, 0.5177], ["Si", 0.8347, 0.502, 0.518], ["Si", 0.9999, 0.8338, 0.5184], ["Si", 0.0006, 0.3339, 0.5177], ["C", 0.1667, 0.5, 0.5049], ["C", 0.3333, 0.8333, 0.5049], ["C", 0.1667, 1.0, 0.5049], ["C", 0.3333, 0.3333, 0.5049], ["C", 0.5, 0.6667, 0.5049], ["C", 0.5, 0.1667, 0.5049], ["C", 0.6667, 0.5, 0.5049], ["C", 0.8333, 0.8333, 0.5049], ["C", 0.6667, 1.0, 0.5049], ["C", 0.8333, 0.3333, 0.5049], ["C", 0.0, 0.6667, 0.5049], ["C", 0.0, 0.1667, 0.5049], ["Si", 0.1667, 0.5, 0.4655], ["Si", 0.3333, 0.8333, 0.4655], ["Si", 0.1667, 1.0, 0.4655], ["Si", 0.3333, 0.3333, 0.4655], ["Si", 0.5, 0.6667, 0.4655], ["Si", 0.5, 0.1667, 0.4655], ["Si", 0.6667, 0.5, 0.4655], ["Si", 0.8333, 0.8333, 0.4655], ["Si", 0.6667, 1.0, 0.4655], ["Si", 0.8333, 0.3333, 0.4655], ["Si", 0.0, 0.6667, 0.4655], ["Si", 0.0, 0.1667, 0.4655], ["C", 0.1667, 0.6667, 0.4524], ["C", 0.3333, 0.0, 0.4524], ["C", 0.1667, 0.1667, 0.4524], ["C", 0.3333, 0.5, 0.4524], ["C", 0.5, 0.8333, 0.4524], ["C", 0.5, 0.3333, 0.4524], ["C", 0.6667, 0.6667, 0.4524], ["C", 0.8333, 0.0, 0.4524], ["C", 0.6667, 0.1667, 0.4524], ["C", 0.8333, 0.5, 0.4524], ["C", 0.0, 0.8333, 0.4524], ["C", 0.0, 0.3333, 0.4524], ["Si", 0.1667, 0.6667, 0.4131], ["Si", 0.3333, 0.0, 0.4131], ["Si", 0.1667, 0.1667, 0.4131], ["Si", 0.3333, 0.5, 0.4131], ["Si", 0.5, 0.8333, 0.4131], ["Si", 0.5, 0.3333, 0.4131], ["Si", 0.6667, 0.6667, 0.4131], ["Si", 0.8333, 0.0, 0.4131], ["Si", 0.6667, 0.1667, 0.4131], ["Si", 0.8333, 0.5, 0.4131], ["Si", 0.0, 0.8333, 0.4131], ["Si", 0.0, 0.3333, 0.4131], ["C", 1.0, 0.5, 0.4001], ["C", 0.1667, 0.8333, 0.4001], ["C", 0.0, 0.0, 0.4001], ["C", 0.1667, 0.3333, 0.4001], ["C", 0.3333, 0.6667, 0.4001], ["C", 0.3333, 0.1667, 0.4001], ["C", 0.5, 0.5, 0.4001], ["C", 0.6667, 0.8333, 0.4001], ["C", 0.5, 1.0, 0.4001], ["C", 0.6667, 0.3333, 0.4001], ["C", 0.8333, 0.6667, 0.4001], ["C", 0.8333, 0.1667, 0.4001], ["Si", 1.0, 0.5, 0.3607], ["Si", 0.1667, 0.8333, 0.3607], ["Si", 0.0, 0.0, 0.3607], ["Si", 0.1667, 0.3333, 0.3607], ["Si", 0.3333, 0.6667, 0.3607], ["Si", 0.3333, 0.1667, 0.3607], ["Si", 0.5, 0.5, 0.3607], ["Si", 0.6667, 0.8333, 0.3607], ["Si", 0.5, 1.0, 0.3607], ["Si", 0.6667, 0.3333, 0.3607], ["Si", 0.8333, 0.6667, 0.3607], ["Si", 0.8333, 0.1667, 0.3607], ["C", 0.1667, 0.6667, 0.3476], ["C", 0.3333, 0.0, 0.3476], ["C", 0.1667, 0.1667, 0.3476], ["C", 0.3333, 0.5, 0.3476], ["C", 0.5, 0.8333, 0.3476], ["C", 0.5, 0.3333, 0.3476], ["C", 0.6667, 0.6667, 0.3476], ["C", 0.8333, 0.0, 0.3476], ["C", 0.6667, 0.1667, 0.3476], ["C", 0.8333, 0.5, 0.3476], ["C", 0.0, 0.8333, 0.3476], ["C", 0.0, 0.3333, 0.3476], ["H", 0.1667, 0.6667, 0.3253], ["H", 0.3333, 0.0, 0.3253], ["H", 0.1667, 0.1667, 0.3253], ["H", 0.3333, 0.5, 0.3253], ["H", 0.5, 0.8333, 0.3253], ["H", 0.5, 0.3333, 0.3253], ["H", 0.6667, 0.6667, 0.3253], ["H", 0.8333, 0.0, 0.3253], ["H", 0.6667, 0.1667, 0.3253], ["H", 0.8333, 0.5, 0.3253], ["H", 0.0, 0.8333, 0.3253], ["H", 0.0, 0.3333, 0.3253], ["Si", 0.9922, 0.4979, 0.0004], ["Si", 0.1587, 0.8238, 0.0004], ["Si", 0.0031, 0.9983, 0.9988], ["Si", 0.1652, 0.335, 0.0015], ["Si", 0.3252, 0.6582, 0.0007], ["Si", 0.3244, 0.1598, 0.9984], ["Si", 0.4968, 0.5018, 0.9984], ["Si", 0.6597, 0.8295, 0.9996], ["Si", 0.4987, 0.9996, 0.9999], ["Si", 0.6633, 0.3283, 0.9998], ["Si", 0.8288, 0.6648, 0.0016], ["Si", 0.8288, 0.1642, 0.0005], ["C", 0.1612, 0.6608, 0.0136], ["C", 0.328, 0.995, 0.0118], ["C", 0.1638, 0.1662, 0.0128], ["C", 0.3324, 0.4975, 0.0143], ["C", 0.4937, 0.8301, 0.0127], ["C", 0.4946, 0.3305, 0.0102], ["C", 0.6626, 0.6651, 0.013], ["C", 0.8323, 0.9965, 0.011], ["C", 0.6633, 0.1639, 0.0144], ["C", 0.8268, 0.4962, 0.0137], ["C", 0.9974, 0.8318, 0.0138], ["C", 0.9955, 0.332, 0.0128], ["Si", 0.1659, 0.6657, 0.0527], ["Si", 0.3324, 0.9991, 0.0519], ["Si", 0.1664, 0.1665, 0.0523], ["Si", 0.3338, 0.4997, 0.0529], ["Si", 0.4988, 0.8329, 0.0522], ["Si", 0.4987, 0.3329, 0.0514], ["Si", 0.6656, 0.6663, 0.0524], ["Si", 0.8333, 0.999, 0.0518], ["Si", 0.6662, 0.1663, 0.0529], ["Si", 0.8322, 0.499, 0.0527], ["Si", 0.9998, 0.8335, 0.0527], ["Si", 0.999, 0.3335, 0.0525], ["C", 0.1667, 0.5, 0.0654], ["C", 0.3333, 0.8333, 0.0654], ["C", 0.1667, 1.0, 0.0654], ["C", 0.3333, 0.3333, 0.0654], ["C", 0.5, 0.6667, 0.0654], ["C", 0.5, 0.1667, 0.0654], ["C", 0.6667, 0.5, 0.0654], ["C", 0.8333, 0.8333, 0.0654], ["C", 0.6667, 1.0, 0.0654], ["C", 0.8333, 0.3333, 0.0654], ["C", 0.0, 0.6667, 0.0654], ["C", 0.0, 0.1667, 0.0654], ["Si", 0.1667, 0.5, 0.1048], ["Si", 0.3333, 0.8333, 0.1048], ["Si", 0.1667, 1.0, 0.1048], ["Si", 0.3333, 0.3333, 0.1048], ["Si", 0.5, 0.6667, 0.1048], ["Si", 0.5, 0.1667, 0.1048], ["Si", 0.6667, 0.5, 0.1048], ["Si", 0.8333, 0.8333, 0.1048], ["Si", 0.6667, 1.0, 0.1048], ["Si", 0.8333, 0.3333, 0.1048], ["Si", 0.0, 0.6667, 0.1048], ["Si", 0.0, 0.1667, 0.1048], ["C", 0.1667, 0.6667, 0.1179], ["C", 0.3333, 0.0, 0.1179], ["C", 0.1667, 0.1667, 0.1179], ["C", 0.3333, 0.5, 0.1179], ["C", 0.5, 0.8333, 0.1179], ["C", 0.5, 0.3333, 0.1179], ["C", 0.6667, 0.6667, 0.1179], ["C", 0.8333, 0.0, 0.1179], ["C", 0.6667, 0.1667, 0.1179], ["C", 0.8333, 0.5, 0.1179], ["C", 0.0, 0.8333, 0.1179], ["C", 0.0, 0.3333, 0.1179], ["Si", 0.1667, 0.6667, 0.1572], ["Si", 0.3333, 0.0, 0.1572], ["Si", 0.1667, 0.1667, 0.1572], ["Si", 0.3333, 0.5, 0.1572], ["Si", 0.5, 0.8333, 0.1572], ["Si", 0.5, 0.3333, 0.1572], ["Si", 0.6667, 0.6667, 0.1572], ["Si", 0.8333, 0.0, 0.1572], ["Si", 0.6667, 0.1667, 0.1572], ["Si", 0.8333, 0.5, 0.1572], ["Si", 0.0, 0.8333, 0.1572], ["Si", 0.0, 0.3333, 0.1572], ["C", 1.0, 0.5, 0.1702], ["C", 0.1667, 0.8333, 0.1702], ["C", 0.0, 0.0, 0.1702], ["C", 0.1667, 0.3333, 0.1702], ["C", 0.3333, 0.6667, 0.1702], ["C", 0.3333, 0.1667, 0.1702], ["C", 0.5, 0.5, 0.1702], ["C", 0.6667, 0.8333, 0.1702], ["C", 0.5, 1.0, 0.1702], ["C", 0.6667, 0.3333, 0.1702], ["C", 0.8333, 0.6667, 0.1702], ["C", 0.8333, 0.1667, 0.1702], ["Si", 1.0, 0.5, 0.2096], ["Si", 0.1667, 0.8333, 0.2096], ["Si", 0.0, 0.0, 0.2096], ["Si", 0.1667, 0.3333, 0.2096], ["Si", 0.3333, 0.6667, 0.2096], ["Si", 0.3333, 0.1667, 0.2096], ["Si", 0.5, 0.5, 0.2096], ["Si", 0.6667, 0.8333, 0.2096], ["Si", 0.5, 1.0, 0.2096], ["Si", 0.6667, 0.3333, 0.2096], ["Si", 0.8333, 0.6667, 0.2096], ["Si", 0.8333, 0.1667, 0.2096], ["C", 0.1667, 0.6667, 0.2227], ["C", 0.3333, 0.0, 0.2227], ["C", 0.1667, 0.1667, 0.2227], ["C", 0.3333, 0.5, 0.2227], ["C", 0.5, 0.8333, 0.2227], ["C", 0.5, 0.3333, 0.2227], ["C", 0.6667, 0.6667, 0.2227], ["C", 0.8333, 0.0, 0.2227], ["C", 0.6667, 0.1667, 0.2227], ["C", 0.8333, 0.5, 0.2227], ["C", 0.0, 0.8333, 0.2227], ["C", 0.0, 0.3333, 0.2227], ["H", 0.1667, 0.6667, 0.245], ["H", 0.3333, 0.0, 0.245], ["H", 0.1667, 0.1667, 0.245], ["H", 0.3333, 0.5, 0.245], ["H", 0.5, 0.8333, 0.245], ["H", 0.5, 0.3333, 0.245], ["H", 0.6667, 0.6667, 0.245], ["H", 0.8333, 0.0, 0.245], ["H", 0.6667, 0.1667, 0.245], ["H", 0.8333, 0.5, 0.245], ["H", 0.0, 0.8333, 0.245], ["H", 0.0, 0.3333, 0.245], ["O", 0.9455, 0.242, 0.9153], ["Si", 0.0176, 0.4481, 0.8253], ["O", 0.1299, 0.9235, 0.6826], ["O", 0.6289, 0.8114, 0.9658], ["O", 0.5606, 0.669, 0.6935], ["O", 0.2948, 0.1298, 0.9646], ["O", 0.0939, 0.4095, 0.8818], ["O", 0.1043, 0.5704, 0.849], ["Si", 0.9131, 0.4303, 0.771], ["O", 0.9784, 0.0509, 0.6939], ["O", 0.1282, 0.7939, 0.9666], ["N", 0.013, 0.4882, 0.6066], ["Si", 0.0791, 0.4087, 0.7051], ["N", 0.7963, 0.4767, 0.6955], ["Si", 0.7349, 0.751, 0.6259], ["O", 0.1623, 0.9701, 0.9267], ["O", 0.5595, 0.9512, 0.711], ["B", 0.0523, 0.1617, 0.6747], ["O", 0.5314, 0.884, 0.7859], ["Si", 0.3826, 0.7504, 0.7978], ["B", 0.1317, 0.3727, 0.7864], ["Si", 0.3501, 0.0168, 0.6165], ["O", 0.4921, 0.4882, 0.8875], ["Si", 0.2819, 0.9315, 0.6764], ["N", 0.9782, 0.5419, 0.7999], ["Si", 0.6699, 0.1655, 0.9532], ["N", 0.3173, 0.629, 0.965], ["B", 0.6085, 0.4858, 0.9], ["B", 0.1941, 0.6299, 0.6698], ["B", 0.636, 0.9356, 0.7324], ["O", 0.041, 0.7822, 0.8351], ["Si", 0.9772, 0.6576, 0.9537], ["B", 0.1676, 0.5484, 0.8718], ["O", 0.9077, 0.3358, 0.7127], ["O", 0.7619, 0.0516, 0.8036], ["B", 0.6679, 0.9423, 0.8727], ["O", 0.5025, 0.4698, 0.6033], ["O", 0.6662, 0.8207, 0.6044], ["O", 0.4345, 0.7119, 0.827], ["O", 0.6076, 0.1939, 0.8645], ["O", 0.3579, 0.0308, 0.6496], ["Si", 0.1827, 0.5153, 0.6169], ["O", 0.603, 0.6474, 0.6466], ["N", 0.6852, 0.164, 0.9179], ["O", 0.3858, 0.0188, 0.7023], ["O", 0.1836, 0.8776, 0.8767], ["N", 0.2191, 0.5368, 0.6512], ["B", 0.0327, 0.875, 0.7574], ["O", 0.8339, 0.6153, 0.6575], ["O", 0.8732, 0.7473, 0.701], ["B", 0.2459, 0.4316, 0.666], ["N", 0.8716, 0.2886, 0.8319], ["O", 0.9848, 0.5166, 0.966], ["Si", 0.3175, 0.5063, 0.753], ["B", 0.5366, 0.0719, 0.8481], ["O", 0.6365, 0.8083, 0.7348], ["O", 0.1985, 0.8798, 0.6044], ["Si", 0.5784, 0.6668, 0.8934], ["O", 0.4998, 0.5306, 0.9642], ["O", 0.3853, 0.461, 0.6682], ["O", 0.0631, 0.1278, 0.6477], ["Si", 0.526, 0.3407, 0.6169], ["O", 0.6668, 0.308, 0.9658], ["B", 0.3591, 0.728, 0.9067], ["O", 0.5228, 0.0242, 0.9659], ["B", 0.6839, 0.1747, 0.7508], ["N", 0.5697, 0.9572, 0.8537], ["O", 0.0066, 0.0149, 0.6045], ["O", 0.5893, 0.3635, 0.6489], ["O", 0.3263, 0.6356, 0.7727], ["O", 0.4091, 0.0953, 0.9028], ["O", 0.625, 0.3704, 0.9042], ["B", 0.516, 0.5927, 0.6691], ["O", 0.1653, 0.3552, 0.9676], ["O", 0.8419, 0.2203, 0.605], ["Si", 0.4866, 0.672, 0.952], ["B", 0.5545, 0.6763, 0.7217], ["Si", 0.2668, 0.9384, 0.9064], ["B", 0.8404, 0.6253, 0.6864], ["B", 0.8062, 0.1505, 0.9066], ["O", 0.9548, 0.6588, 0.9205], ["N", 0.7138, 0.6367, 0.9071], ["O", 0.838, 0.3574, 0.6444], ["O", 0.3154, 0.6584, 0.6024], ["O", 0.862, 0.8868, 0.6434], ["N", 0.3742, 0.182, 0.6057], ["Si", 0.0647, 0.7297, 0.8048], ["B", 0.0657, 0.3698, 0.909], ["O", 0.6657, 0.3467, 0.6012], ["O", 0.8406, 0.6624, 0.9677], ["O", 0.048, 0.9468, 0.7346], ["N", 0.4767, 0.7025, 0.9173], ["O", 0.4837, 0.0, 0.6036], ["Si", 0.5783, 0.2048, 0.897], ["B", 0.3394, 0.9384, 0.8165], ["O", 0.2459, 0.3671, 0.7736], ["O", 0.924, 0.748, 0.8775], ["O", 0.1091, 0.5654, 0.6922], ["O", 0.4716, 0.5569, 0.7381], ["B", 0.8681, 0.4428, 0.7171], ["N", 0.2577, 0.8056, 0.8038], ["B", 0.8152, 0.1711, 0.8179], ["O", 0.9132, 0.5155, 0.7422], ["B", 0.0523, 0.8016, 0.8634], ["O", 0.0145, 0.353, 0.7705], ["O", 0.2923, 0.6597, 0.8821], ["O", 0.2021, 0.4703, 0.7286], ["B", 0.9757, 0.0081, 0.6321], ["O", 0.779, 0.0385, 0.8888], ["O", 0.325, 0.8281, 0.9169], ["B", 0.8915, 0.3521, 0.6185], ["Si", 0.7589, 0.435, 0.6597], ["Si", 0.0024, 0.916, 0.7016], ["O", 0.8102, 0.1638, 0.9667], ["O", 0.2587, 0.7756, 0.6667], ["B", 0.8665, 0.6862, 0.9026], ["O", 0.1441, 0.4148, 0.8132], ["N", 0.4359, 0.0574, 0.8274], ["O", 0.1816, 0.3701, 0.6043], ["O", 0.8079, 0.6798, 0.6054], ["B", 0.1646, 0.0323, 0.9519], ["B", 0.523, 0.8049, 0.8471], ["B", 0.512, 0.0487, 0.7145], ["O", 0.7477, 0.2887, 0.7691], ["N", 0.022, 0.8074, 0.7796], ["B", 0.6663, 0.9922, 0.7815], ["O", 0.0345, 0.9997, 0.9649], ["N", 0.6174, 0.7872, 0.8671], ["B", 0.2089, 0.4833, 0.9539], ["N", 0.702, 0.048, 0.7534], ["O", 0.1611, 0.4729, 0.9273], ["O", 0.5879, 0.1701, 0.7309], ["N", 0.1233, 0.3146, 0.6817]]}, "structure_after_r2scan": {"lattice_angstrom": [[9.228, 5.328, 0.0], [-9.228, 5.328, 0.0], [0.0, 0.0, 48.053]], "sites_fractional": [["Si", 0.0049, 0.5023, 0.5708], ["Si", 0.1718, 0.8415, 0.5703], ["Si", 0.0032, 0.0055, 0.5713], ["Si", 0.1715, 0.3388, 0.57], ["Si", 0.3352, 0.6695, 0.569], ["Si", 0.3417, 0.1729, 0.5698], ["Si", 0.5019, 0.4976, 0.5695], ["Si", 0.6683, 0.8339, 0.5707], ["Si", 0.5017, 0.0021, 0.5696], ["Si", 0.6698, 0.3371, 0.5676], ["Si", 0.8312, 0.6707, 0.5714], ["Si", 0.8381, 0.1779, 0.571], ["C", 0.1681, 0.6718, 0.5575], ["C", 0.3365, 0.0042, 0.5561], ["C", 0.171, 0.1706, 0.5583], ["C", 0.3379, 0.5031, 0.5567], ["C", 0.5032, 0.836, 0.5577], ["C", 0.5032, 0.3358, 0.5551], ["C", 0.6666, 0.6677, 0.557], ["C", 0.8354, 0.0058, 0.559], ["C", 0.669, 0.1686, 0.557], ["C", 0.8388, 0.5062, 0.558], ["C", 0.001, 0.8366, 0.5586], ["C", 0.0043, 0.3368, 0.5565], ["Si", 0.1661, 0.6673, 0.5181], ["Si", 0.3338, 0.0008, 0.5175], ["Si", 0.1674, 0.1673, 0.5183], ["Si", 0.3343, 0.5004, 0.5177], ["Si", 0.5006, 0.8335, 0.518], ["Si", 0.5, 0.3334, 0.5169], ["Si", 0.6663, 0.6664, 0.5179], ["Si", 0.8337, 0.0014, 0.5186], ["Si", 0.6669, 0.1664, 0.5178], ["Si", 0.8349, 0.5018, 0.5182], ["Si", 0.9999, 0.8336, 0.5185], ["Si", 0.0006, 0.3336, 0.5178], ["C", 0.1667, 0.5, 0.5049], ["C", 0.3333, 0.8333, 0.5049], ["C", 0.1667, 1.0, 0.5049], ["C", 0.3333, 0.3333, 0.5049], ["C", 0.5, 0.6667, 0.5049], ["C", 0.5, 0.1667, 0.5049], ["C", 0.6667, 0.5, 0.5049], ["C", 0.8333, 0.8333, 0.5049], ["C", 0.6667, 1.0, 0.5049], ["C", 0.8333, 0.3333, 0.5049], ["C", 0.0, 0.6667, 0.5049], ["C", 0.0, 0.1667, 0.5049], ["Si", 0.1667, 0.5, 0.4655], ["Si", 0.3333, 0.8333, 0.4655], ["Si", 0.1667, 1.0, 0.4655], ["Si", 0.3333, 0.3333, 0.4655], ["Si", 0.5, 0.6667, 0.4655], ["Si", 0.5, 0.1667, 0.4655], ["Si", 0.6667, 0.5, 0.4655], ["Si", 0.8333, 0.8333, 0.4655], ["Si", 0.6667, 1.0, 0.4655], ["Si", 0.8333, 0.3333, 0.4655], ["Si", 0.0, 0.6667, 0.4655], ["Si", 0.0, 0.1667, 0.4655], ["C", 0.1667, 0.6667, 0.4524], ["C", 0.3333, 0.0, 0.4524], ["C", 0.1667, 0.1667, 0.4524], ["C", 0.3333, 0.5, 0.4524], ["C", 0.5, 0.8333, 0.4524], ["C", 0.5, 0.3333, 0.4524], ["C", 0.6667, 0.6667, 0.4524], ["C", 0.8333, 0.0, 0.4524], ["C", 0.6667, 0.1667, 0.4524], ["C", 0.8333, 0.5, 0.4524], ["C", 0.0, 0.8333, 0.4524], ["C", 0.0, 0.3333, 0.4524], ["Si", 0.1667, 0.6667, 0.4131], ["Si", 0.3333, 0.0, 0.4131], ["Si", 0.1667, 0.1667, 0.4131], ["Si", 0.3333, 0.5, 0.4131], ["Si", 0.5, 0.8333, 0.4131], ["Si", 0.5, 0.3333, 0.4131], ["Si", 0.6667, 0.6667, 0.4131], ["Si", 0.8333, 0.0, 0.4131], ["Si", 0.6667, 0.1667, 0.4131], ["Si", 0.8333, 0.5, 0.4131], ["Si", 0.0, 0.8333, 0.4131], ["Si", 0.0, 0.3333, 0.4131], ["C", 1.0, 0.5, 0.4001], ["C", 0.1667, 0.8333, 0.4001], ["C", 0.0, 0.0, 0.4001], ["C", 0.1667, 0.3333, 0.4001], ["C", 0.3333, 0.6667, 0.4001], ["C", 0.3333, 0.1667, 0.4001], ["C", 0.5, 0.5, 0.4001], ["C", 0.6667, 0.8333, 0.4001], ["C", 0.5, 1.0, 0.4001], ["C", 0.6667, 0.3333, 0.4001], ["C", 0.8333, 0.6667, 0.4001], ["C", 0.8333, 0.1667, 0.4001], ["Si", 1.0, 0.5, 0.3607], ["Si", 0.1667, 0.8333, 0.3607], ["Si", 0.0, 0.0, 0.3607], ["Si", 0.1667, 0.3333, 0.3607], ["Si", 0.3333, 0.6667, 0.3607], ["Si", 0.3333, 0.1667, 0.3607], ["Si", 0.5, 0.5, 0.3607], ["Si", 0.6667, 0.8333, 0.3607], ["Si", 0.5, 1.0, 0.3607], ["Si", 0.6667, 0.3333, 0.3607], ["Si", 0.8333, 0.6667, 0.3607], ["Si", 0.8333, 0.1667, 0.3607], ["C", 0.1667, 0.6667, 0.3476], ["C", 0.3333, 0.0, 0.3476], ["C", 0.1667, 0.1667, 0.3476], ["C", 0.3333, 0.5, 0.3476], ["C", 0.5, 0.8333, 0.3476], ["C", 0.5, 0.3333, 0.3476], ["C", 0.6667, 0.6667, 0.3476], ["C", 0.8333, 0.0, 0.3476], ["C", 0.6667, 0.1667, 0.3476], ["C", 0.8333, 0.5, 0.3476], ["C", 0.0, 0.8333, 0.3476], ["C", 0.0, 0.3333, 0.3476], ["H", 0.1667, 0.6667, 0.3253], ["H", 0.3333, 0.0, 0.3253], ["H", 0.1667, 0.1667, 0.3253], ["H", 0.3333, 0.5, 0.3253], ["H", 0.5, 0.8333, 0.3253], ["H", 0.5, 0.3333, 0.3253], ["H", 0.6667, 0.6667, 0.3253], ["H", 0.8333, 0.0, 0.3253], ["H", 0.6667, 0.1667, 0.3253], ["H", 0.8333, 0.5, 0.3253], ["H", 0.0, 0.8333, 0.3253], ["H", 0.0, 0.3333, 0.3253], ["Si", 0.9934, 0.4964, 0.0009], ["Si", 0.1596, 0.8227, 0.0007], ["Si", 0.0042, 0.9971, 0.9987], ["Si", 0.1657, 0.3341, 0.0015], ["Si", 0.3268, 0.6578, 0.0009], ["Si", 0.3253, 0.1589, 0.9985], ["Si", 0.4979, 0.5005, 0.9989], ["Si", 0.6608, 0.8288, 0.9999], ["Si", 0.4995, 0.9989, 1.0], ["Si", 0.6643, 0.3274, 0.9998], ["Si", 0.83, 0.6637, 0.0016], ["Si", 0.8294, 0.1631, 0.0007], ["C", 0.1627, 0.6602, 0.0139], ["C", 0.3289, 0.9943, 0.0119], ["C", 0.1646, 0.1656, 0.0128], ["C", 0.3331, 0.4965, 0.0146], ["C", 0.495, 0.83, 0.0128], ["C", 0.4955, 0.3294, 0.0103], ["C", 0.6642, 0.6644, 0.0131], ["C", 0.8333, 0.9957, 0.011], ["C", 0.6641, 0.1633, 0.0145], ["C", 0.8274, 0.4951, 0.0138], ["C", 0.998, 0.831, 0.0138], ["C", 0.996, 0.3305, 0.0131], ["Si", 0.1662, 0.6655, 0.0527], ["Si", 0.3325, 0.9988, 0.0519], ["Si", 0.1665, 0.1665, 0.0522], ["Si", 0.3338, 0.4994, 0.0529], ["Si", 0.4988, 0.8328, 0.0522], ["Si", 0.4987, 0.3327, 0.0514], ["Si", 0.666, 0.6662, 0.0523], ["Si", 0.8336, 0.9988, 0.0517], ["Si", 0.6663, 0.1662, 0.0528], ["Si", 0.832, 0.4986, 0.0527], ["Si", 0.9997, 0.8334, 0.0526], ["Si", 0.999, 0.3331, 0.0525], ["C", 0.1667, 0.5, 0.0654], ["C", 0.3333, 0.8333, 0.0654], ["C", 0.1667, 1.0, 0.0654], ["C", 0.3333, 0.3333, 0.0654], ["C", 0.5, 0.6667, 0.0654], ["C", 0.5, 0.1667, 0.0654], ["C", 0.6667, 0.5, 0.0654], ["C", 0.8333, 0.8333, 0.0654], ["C", 0.6667, 1.0, 0.0654], ["C", 0.8333, 0.3333, 0.0654], ["C", 0.0, 0.6667, 0.0654], ["C", 0.0, 0.1667, 0.0654], ["Si", 0.1667, 0.5, 0.1048], ["Si", 0.3333, 0.8333, 0.1048], ["Si", 0.1667, 1.0, 0.1048], ["Si", 0.3333, 0.3333, 0.1048], ["Si", 0.5, 0.6667, 0.1048], ["Si", 0.5, 0.1667, 0.1048], ["Si", 0.6667, 0.5, 0.1048], ["Si", 0.8333, 0.8333, 0.1048], ["Si", 0.6667, 1.0, 0.1048], ["Si", 0.8333, 0.3333, 0.1048], ["Si", 0.0, 0.6667, 0.1048], ["Si", 0.0, 0.1667, 0.1048], ["C", 0.1667, 0.6667, 0.1179], ["C", 0.3333, 0.0, 0.1179], ["C", 0.1667, 0.1667, 0.1179], ["C", 0.3333, 0.5, 0.1179], ["C", 0.5, 0.8333, 0.1179], ["C", 0.5, 0.3333, 0.1179], ["C", 0.6667, 0.6667, 0.1179], ["C", 0.8333, 0.0, 0.1179], ["C", 0.6667, 0.1667, 0.1179], ["C", 0.8333, 0.5, 0.1179], ["C", 0.0, 0.8333, 0.1179], ["C", 0.0, 0.3333, 0.1179], ["Si", 0.1667, 0.6667, 0.1572], ["Si", 0.3333, 0.0, 0.1572], ["Si", 0.1667, 0.1667, 0.1572], ["Si", 0.3333, 0.5, 0.1572], ["Si", 0.5, 0.8333, 0.1572], ["Si", 0.5, 0.3333, 0.1572], ["Si", 0.6667, 0.6667, 0.1572], ["Si", 0.8333, 0.0, 0.1572], ["Si", 0.6667, 0.1667, 0.1572], ["Si", 0.8333, 0.5, 0.1572], ["Si", 0.0, 0.8333, 0.1572], ["Si", 0.0, 0.3333, 0.1572], ["C", 1.0, 0.5, 0.1702], ["C", 0.1667, 0.8333, 0.1702], ["C", 0.0, 0.0, 0.1702], ["C", 0.1667, 0.3333, 0.1702], ["C", 0.3333, 0.6667, 0.1702], ["C", 0.3333, 0.1667, 0.1702], ["C", 0.5, 0.5, 0.1702], ["C", 0.6667, 0.8333, 0.1702], ["C", 0.5, 1.0, 0.1702], ["C", 0.6667, 0.3333, 0.1702], ["C", 0.8333, 0.6667, 0.1702], ["C", 0.8333, 0.1667, 0.1702], ["Si", 1.0, 0.5, 0.2096], ["Si", 0.1667, 0.8333, 0.2096], ["Si", 0.0, 0.0, 0.2096], ["Si", 0.1667, 0.3333, 0.2096], ["Si", 0.3333, 0.6667, 0.2096], ["Si", 0.3333, 0.1667, 0.2096], ["Si", 0.5, 0.5, 0.2096], ["Si", 0.6667, 0.8333, 0.2096], ["Si", 0.5, 1.0, 0.2096], ["Si", 0.6667, 0.3333, 0.2096], ["Si", 0.8333, 0.6667, 0.2096], ["Si", 0.8333, 0.1667, 0.2096], ["C", 0.1667, 0.6667, 0.2227], ["C", 0.3333, 0.0, 0.2227], ["C", 0.1667, 0.1667, 0.2227], ["C", 0.3333, 0.5, 0.2227], ["C", 0.5, 0.8333, 0.2227], ["C", 0.5, 0.3333, 0.2227], ["C", 0.6667, 0.6667, 0.2227], ["C", 0.8333, 0.0, 0.2227], ["C", 0.6667, 0.1667, 0.2227], ["C", 0.8333, 0.5, 0.2227], ["C", 0.0, 0.8333, 0.2227], ["C", 0.0, 0.3333, 0.2227], ["H", 0.1667, 0.6667, 0.245], ["H", 0.3333, 0.0, 0.245], ["H", 0.1667, 0.1667, 0.245], ["H", 0.3333, 0.5, 0.245], ["H", 0.5, 0.8333, 0.245], ["H", 0.5, 0.3333, 0.245], ["H", 0.6667, 0.6667, 0.245], ["H", 0.8333, 0.0, 0.245], ["H", 0.6667, 0.1667, 0.245], ["H", 0.8333, 0.5, 0.245], ["H", 0.0, 0.8333, 0.245], ["H", 0.0, 0.3333, 0.245], ["O", 0.9485, 0.2455, 0.9164], ["Si", 0.0342, 0.4098, 0.8236], ["O", 0.1479, 0.9062, 0.6869], ["O", 0.6305, 0.8097, 0.9662], ["O", 0.586, 0.6531, 0.6936], ["O", 0.2968, 0.1285, 0.9646], ["O", 0.1087, 0.3973, 0.8822], ["O", 0.1438, 0.5392, 0.8443], ["Si", 0.9204, 0.4029, 0.7702], ["O", 0.0021, 0.0412, 0.6961], ["O", 0.1294, 0.7909, 0.967], ["N", 0.0147, 0.4832, 0.6071], ["Si", 0.0903, 0.404, 0.7054], ["N", 0.7996, 0.4641, 0.6958], ["Si", 0.7378, 0.7502, 0.6257], ["O", 0.1673, 0.9644, 0.9271], ["O", 0.5714, 0.9224, 0.7118], ["B", 0.068, 0.152, 0.6767], ["O", 0.5499, 0.8575, 0.7869], ["Si", 0.4008, 0.7261, 0.799], ["B", 0.1307, 0.3285, 0.7818], ["Si", 0.3493, 0.0124, 0.6164], ["O", 0.4965, 0.4825, 0.8876], ["Si", 0.297, 0.92, 0.6764], ["N", 0.9964, 0.5102, 0.7991], ["Si", 0.671, 0.1636, 0.9532], ["N", 0.3204, 0.6288, 0.9653], ["B", 0.6126, 0.4768, 0.8996], ["B", 0.2042, 0.6201, 0.6693], ["B", 0.6472, 0.9075, 0.7334], ["O", 0.055, 0.7421, 0.8362], ["Si", 0.9801, 0.6538, 0.9541], ["B", 0.1894, 0.531, 0.8703], ["O", 0.9169, 0.3248, 0.7115], ["O", 0.7809, 0.0297, 0.804], ["B", 0.6827, 0.9381, 0.8736], ["O", 0.5021, 0.4655, 0.6034], ["O", 0.6695, 0.8214, 0.6045], ["O", 0.4523, 0.6962, 0.8291], ["O", 0.6072, 0.1796, 0.8638], ["O", 0.3536, 0.0212, 0.6494], ["Si", 0.1844, 0.5081, 0.617], ["O", 0.6047, 0.6439, 0.6456], ["N", 0.6873, 0.1586, 0.918], ["O", 0.415, 0.0083, 0.7001], ["O", 0.1856, 0.866, 0.8772], ["N", 0.2244, 0.523, 0.651], ["B", 0.0418, 0.8483, 0.7598], ["O", 0.8346, 0.6078, 0.6584], ["O", 0.8862, 0.7365, 0.7025], ["B", 0.254, 0.4209, 0.6662], ["N", 0.8838, 0.2619, 0.8339], ["O", 0.9876, 0.5137, 0.9666], ["Si", 0.3265, 0.4842, 0.752], ["B", 0.5472, 0.0581, 0.847], ["O", 0.6463, 0.7795, 0.7363], ["O", 0.1978, 0.8764, 0.6042], ["Si", 0.5864, 0.6598, 0.8945], ["O", 0.5021, 0.5292, 0.9648], ["O", 0.3944, 0.4554, 0.669], ["O", 0.073, 0.1186, 0.6492], ["Si", 0.5266, 0.3373, 0.6171], ["O", 0.6685, 0.3064, 0.9658], ["B", 0.3636, 0.7193, 0.9066], ["O", 0.5238, 0.0233, 0.966], ["B", 0.6994, 0.1489, 0.7512], ["N", 0.5894, 0.9508, 0.853], ["O", 0.0087, 0.0149, 0.605], ["O", 0.5897, 0.3589, 0.6492], ["O", 0.3475, 0.6005, 0.776], ["O", 0.4113, 0.0856, 0.9027], ["O", 0.6272, 0.36, 0.9027], ["B", 0.5275, 0.5839, 0.669], ["O", 0.1667, 0.356, 0.9678], ["O", 0.8414, 0.2156, 0.6049], ["Si", 0.4891, 0.6695, 0.9524], ["B", 0.5675, 0.6517, 0.7217], ["Si", 0.2695, 0.9288, 0.9067], ["B", 0.8457, 0.6146, 0.6874], ["B", 0.8113, 0.1484, 0.9074], ["O", 0.961, 0.6516, 0.9209], ["N", 0.7197, 0.6264, 0.9077], ["O", 0.8374, 0.3502, 0.6444], ["O", 0.3144, 0.6535, 0.6026], ["O", 0.8651, 0.8834, 0.6437], ["N", 0.3756, 0.1784, 0.6058], ["Si", 0.0808, 0.6974, 0.8052], ["B", 0.0724, 0.3675, 0.9096], ["O", 0.6669, 0.3456, 0.6014], ["O", 0.8435, 0.6598, 0.9677], ["O", 0.0563, 0.9267, 0.7378], ["N", 0.4816, 0.6958, 0.9177], ["O", 0.4831, 0.9959, 0.6037], ["Si", 0.5798, 0.1939, 0.896], ["B", 0.353, 0.9171, 0.8145], ["O", 0.2447, 0.329, 0.7677], ["O", 0.9267, 0.7235, 0.8767], ["O", 0.1167, 0.5577, 0.6915], ["O", 0.4762, 0.528, 0.7361], ["B", 0.8706, 0.4256, 0.7169], ["N", 0.2736, 0.781, 0.8026], ["B", 0.8289, 0.145, 0.8194], ["O", 0.9128, 0.4915, 0.7427], ["B", 0.0585, 0.7773, 0.8636], ["O", 0.017, 0.3211, 0.7667], ["O", 0.3008, 0.6516, 0.8817], ["O", 0.2143, 0.4797, 0.7289], ["B", 0.9814, 0.0041, 0.6328], ["O", 0.7885, 0.0355, 0.8904], ["O", 0.3263, 0.8172, 0.917], ["B", 0.8923, 0.347, 0.6185], ["Si", 0.7593, 0.4272, 0.6601], ["Si", 0.0187, 0.9026, 0.7045], ["O", 0.8104, 0.1615, 0.9669], ["O", 0.2749, 0.7661, 0.6659], ["B", 0.8712, 0.6725, 0.9025], ["O", 0.1403, 0.3544, 0.8094], ["N", 0.4498, 0.0367, 0.8251], ["O", 0.1823, 0.3637, 0.604], ["O", 0.8103, 0.6784, 0.6054], ["B", 0.1676, 0.029, 0.9519], ["B", 0.543, 0.7973, 0.8477], ["B", 0.5342, 0.0282, 0.7138], ["O", 0.7563, 0.26, 0.7702], ["N", 0.0289, 0.7767, 0.7817], ["B", 0.6832, 0.9678, 0.7823], ["O", 0.0373, 0.9971, 0.9648], ["N", 0.6342, 0.7832, 0.8688], ["B", 0.2116, 0.4845, 0.9541], ["N", 0.7143, 0.0212, 0.7541], ["O", 0.1649, 0.4748, 0.9275], ["O", 0.6108, 0.1486, 0.7301], ["N", 0.1363, 0.3055, 0.6832]]}, "definitions": "The barrier for holes is the channel's valence edge less the insulator's, and that for electrons is the insulator's conduction edge less the channel's. By our own rule, the glass's valence edge passes over one filled level for every 20 anions, which in oxides usually puts it 0.2 to 0.7 eV under the highest, and with nitrogen can put it further. Its conduction edge passes over up to as many empty levels that are spread over fewer than ten atoms.", "run_times": ["r²SCAN and HSE06 on the channel's crystal (8 atoms): 8 s on 16 vCPUs (Intel Xeon).", "melt, quench and vibrations of the glass with PET-MAD, 6 runs (127 atoms): 1,060 to 2,580 s each on 4 vCPUs (AMD EPYC, Intel Xeon).", "r²SCAN relaxation of the glass in the DFT code, 6 runs (127 atoms): 140 to 562 s each on 16 vCPUs (AMD EPYC, Intel Xeon).", "levels of the glass in the DFT code, once with HSE06 and twice with dielectric-dependent PBE0, 6 runs (127 atoms): 195 to 533 s each on 16 vCPUs (AMD EPYC, Intel Xeon).", "melt and quench of the insulator on the channel with PET-MAD, 10 runs (301 atoms): 1,442 to 1,920 s each on 16 vCPUs (AMD EPYC).", "r²SCAN relaxation of the stack in the DFT code, 10 runs (397 atoms): 158 to 497 s each on 16 vCPUs (AMD EPYC, Intel Xeon)."]}